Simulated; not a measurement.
{"formula": "BaCN2", "space_group": "R-3c", "property": "orbital make-up of the electronic states", "method": {"name": "r²SCAN, with Löwdin's projections of the states", "program": "our DFT code", "known_error": "In our tests on 61 crystals, our DFT code and VASP agreed within 0.05 eV on a centre and 1 point on a share nine times in ten, but another choice of orbitals often changes a share by 10 to 60% of itself, and typically moves a centre by 0.1 eV, or by 0.3 for an early metal's d and 0.7 for a metal's p."}, "notes": ["Our DFT code projects the states on free atoms' orbitals, made orthogonal by Löwdin's method, and our own script averages over energy, so counts and shares are approximate.", "A shell's centre is the mean energy of the middle 80% of its filled states, over all its element's atoms, and its marks are the means around their 10% and 90% points. Its count includes its share of the bonds, so a formally empty shell has one too.", "What a shell has below the lowest energy that is counted, as in the 2s bands of N, O and F, is left out, so its count can be short.", "Energies are from the valence-band top, and states are counted down to −12 eV, or −17 for Ba 5p. A shell may have gaps between its marks, so its centre is a mean and needn't be a level. Weight in a distant band can pull a mark far out, and the centre too.", "The shares of the highest filled and the lowest empty state are means over any states that are degenerate with them. Those within 0.3 eV can differ, since a flatter band nearby can outweigh that state.", "The empty d shell of Ba is projected on for the shares, and not for the counts.", "The d shell of Ba is wide enough to take in part of the neighbours' states, so its weight in the filled states can be too high.", "These states are calculated without spin–orbit coupling, which would split Ba 5p.", "The remaining notes are on the crystal's structure and ground state.", "A real form can lie above another if it is made at high pressure or temperature. DFT can also misrank two forms, as r²SCAN puts rutile above anatase, and hcp Co above bcc.", "The gap in r²SCAN is typically 20 to 30% too narrow, by our tests."], "caution": "Some of these results are doubtful; see the notes after them.", "values": {"filled_shells": {"Ba 5p": {"electrons_per_atom": 6.0, "centre_eV": -11.73, "lower_mark_eV": -12.0, "upper_mark_eV": -10.7}, "C 2p": {"electrons_per_atom": 2.0, "centre_eV": -4.52, "lower_mark_eV": -5.0, "upper_mark_eV": -4.1}, "N 2p": {"electrons_per_atom": 4.1, "centre_eV": -2.72, "lower_mark_eV": -5.2, "upper_mark_eV": -0.3}}, "shares_within_0.3_eV_of_the_valence_band_top_percent": {"N 2p": 92, "Ba 5d": 4, "the rest": 4}, "shares_within_0.3_eV_of_the_conduction_band_bottom_percent": {"Ba 5d": 46, "N 2p": 2, "C 2p": 1, "the rest": 51}, "shares_of_the_highest_filled_state_percent": {"N 2p": 96, "Ba 5d": 1, "the rest": 3}, "shares_of_the_lowest_empty_state_percent": {"Ba 5d": 46, "N 2p": 2, "the rest": 52}}, "structure": {"cell": {"a": 14.879, "c": 7.522}, "sites": [["Ba", "18e", 0.2084, 0, 0.25], ["C", "18e", 0.783, 0, 0.25], ["N", "36f", 0.0465, 0.2392, 0.8931]], "relaxed_in": "r²SCAN", "starting_structure": "a calculated one from the Materials Project"}, "ground_state": {"method": "r²SCAN", "program": "our DFT code", "energy_above_hull_meV_per_atom": 53, "magnetic_order": "none"}, "notes_on_the_results": {"notes": ["The highest energy at which Ba 5p holds most of the states is −11.44 eV, and the next band begins 5.85 eV above that.", "The rest of the states lies in shells that aren't named, such as most elements' outer s, or in no orbital, as between the atoms. At the conduction-band bottom it is so large that the named shells are a poor description. Most metals' empty p shells aren't projected on, so their neighbours' counts and shares take in part of that weight.", "The remaining notes are on the crystal's structure and ground state.", "The crystal lies 53 meV per atom above another structure of this formula, one from our own calculations in space group I4/mcm."]}, "run_times": {"this_property": ["Our DFT code, r²SCAN single point with density of states, 2 runs (24 atoms, 4×4×4 k-mesh, 9×9×9 k-mesh for the density of states): 30 to 43 s each on 16 vCPUs (AMD EPYC).", "Of these, the runs added for the analysis of the shells (methods run: r²SCAN) used 11 vCPU-minutes.", "Of these, the runs added for the analysis of the band edges (methods run: r²SCAN) used 8.0 vCPU-minutes.", "A calculation may also rest on runs that weren't added for it."]}}